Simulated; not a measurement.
{"formula": "NbSbO5", "space_group": "C2/c", "property": "band gap", "method": {"name": "HSE06, without phonons or spin–orbit coupling, but for the values that name the coupling", "program": "dft", "known_error": "In our tests on 25 oxides of early transition metals to which it gave 2 to 4 eV, HSE06 missed the measured gap, mostly an edge of absorption, by 0.4 eV on average, and was usually too wide."}, "notes": ["HSE06's band edges were sought on its k-mesh, at points where the ground state's bands lie at or near their edges, and where its own levels pointed to a narrower gap. So a place that symmetry doesn't fix is usually taken from those bands, and is only rough.", "The change that spin–orbit coupling makes to the gap is from HSE06 made self-consistent with it.", "Coordinates of k are in the reciprocal axes of the conventional cell."], "caution": "The crystal's structure or ground state is in some doubt; see the notes after the results.", "structure": {"cell": {"a": 8.438, "b": 6.194, "c": 7.24, "beta": 115.18}, "sites": [["Nb", "4e", 0, 0.4706, 0.25], ["Sb", "4a", 0, 0, 0], ["O", "4e", 0, 0.1238, 0.25], ["O", "8f", 0.0139, 0.3111, 0.9551], ["O", "8f", 0.2472, 0.4673, 0.3657]], "relaxed_in": "r²SCAN", "starting_structure": "a calculated one from the Alexandria database"}, "values": {"band_gap_eV": 3.83, "gap_type": "indirect", "valence_top_at": "Γ", "conduction_bottom_at": "near k = (0, 0.71, 0)", "least_direct_gap_eV": 4.22, "least_direct_gap_at": "near k = (0, 0.21, 0)", "band_gap_with_spin_orbit_eV": 3.83, "least_direct_gap_with_spin_orbit_eV": 4.22}, "ground_state": {"method": "r²SCAN", "program": "dft", "energy_above_hull_meV_per_atom": 23, "band_gap_eV": 2.72, "band_gap_with_spin_orbit_eV": 2.73, "magnetic_order": "none"}, "notes_on_the_results": {"notes": ["The remaining notes are on the crystal's structure and ground state.", "The crystal lies 23 meV per atom above another structure of this formula, one from our own calculations in space group P-1."]}, "run_times": {"this_property": ["HSE06 single point with band energies, 2 runs (14 atoms): 16 s (30 k-points, bands at 2 k-points) and 27 s (75 k-points, bands at 9 k-points) on 16 vCPUs.", "HSE06+SOC single point with band energies (14 atoms, 30 k-points, bands at 2 k-points): 1.9 min on 16 vCPUs (Intel Xeon).", "Together these used 43 vCPU-minutes."]}}